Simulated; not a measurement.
{"formula": "Mg3Al14O24", "space_group": "Cm", "property": "point defect", "of": {"defect": "N on O's site", "site": ["O", "2a", 0.9242, 0, 0.3048]}, "method": {"name": "r²SCAN supercell at one k-point, searched from several starting structures in PBEsol, relaxed in VASP, given its energies by single points in our DFT code, corrected for its size, and set against HSE06's band edges", "program": "VASP 6.6.1 for the supercells' structures, with our DFT code for their energies, our DFT code for the band edges and the permittivity, and pydefect 0.10.1 for the correction", "known_error": "Twenty-four acceptors' levels were 0.26 eV from measured ones on average, and mostly too deep; formation energies were 0.5 eV off for Schottky and Frenkel pairs, nearly all in halides, and a like calculation of neutral oxygen vacancies was 0.8 eV off. All those tests but the oxygen vacancies' had VASP's energies for the supercells, and not our DFT code's. The cells weren't relaxed again in our DFT code, which would usually change the energies only slightly. A capture's relaxation and emission peak are more sensitive to that."}, "notes": ["Charges from +1 to −1 were calculated, in a supercell of 82 atoms whose images lie 9.7 Å apart. There, at one mean-value k-point, away from Γ, VASP relaxed eleven defect structures with PBEsol, and then, with r²SCAN, the best at each charge that the defect held. A relaxation stops, often at its first step in the second functional, once it is predicted to gain under 4 meV more in the first or 8 meV in the second, and that gain is counted. One that runs out of steps may have up to 50 meV left. The size correction (after Kumagai and Oba) uses a static permittivity of 8.1 to 8.6 by axis. Of three sites it is on the one that is lowest at a charge of −1, by 0.67 and 1.46 eV in PBEsol. Its other charges were started only there, and on another site its levels may differ. Of the 18 sites that O has, only three were calculated.", "The remaining notes are on the crystal's structure and ground state.", "The gap in r²SCAN is typically 20 to 30% too narrow, by our tests."], "caution": "Some of these results are doubtful; see the notes after them.", "values": {"host_band_gap_eV": 6.43, "stable_charges": [0, -1], "transition_levels": [{"charges": "0/-1", "above_valence_band_eV": 1.73, "below_conduction_band_eV": 4.7}], "formation_energy_with_fermi_level_at_valence_band_top_eV": {"+1": null, "0": 2.85, "-1": 4.58}, "formation_energy_with_fermi_level_in_mid_gap_eV": 1.36, "growth_for_these_energies": {"favours_the_defect": "most", "chemical_potentials_from_elements_at_0_K_eV": {"N": -1.03, "O": -4.03}, "in_equilibrium_with": ["the phases into which the crystal would decompose, in its place", "N₂ gas at 1000 K and 1 bar", "solid Al₂O₃ from the Materials Project", "solid AlN from the Materials Project"]}, "unpaired_electrons": {"0": 1, "-1": 0}, "capture_of_a_carrier": {"charge_before": 0, "captures": "electron", "zero_phonon_line_eV": 4.7, "relaxation_energy_eV": 1.51, "mean_phonon_energy_meV": 80, "huang_rhys_factor": null, "classical_barrier_to_nonradiative_capture_eV": null, "emission_peak_if_radiative_eV": 3.19, "emission_width_at_300_K_eV": 0.86}}, "structure": {"cell": {"a": 18.573, "b": 5.679, "c": 8.019, "beta": 114.62}, "sites": [["Mg", "2a", 0, 0, 0], ["Mg", "2a", 0.1724, 0, 0.4174], ["Mg", "2a", 0.5067, 0, 0.755], ["Al", "2a", 0.0913, 0, 0.7106], ["Al", "2a", 0.3333, 0, 0.3383], ["Al", "2a", 0.4166, 0, 0.0467], ["Al", "2a", 0.588, 0, 0.2076], ["Al", "2a", 0.668, 0, 0.672], ["Al", "2a", 0.752, 0, 0.3736], ["Al", "2a", 0.8396, 0, 0.0851], ["Al", "2a", 0.9195, 0, 0.5448], ["Al", "4b", 0.004, 0.2481, 0.3804], ["Al", "4b", 0.1732, 0.2453, 0.0374], ["Al", "4b", 0.3337, 0.242, 0.7231], ["O", "2a", 0.0773, 0, 0.462], ["O", "2a", 0.0963, 0, 0.953], ["O", "2a", 0.2467, 0, 0.1356], ["O", "2a", 0.2669, 0, 0.6333], ["O", "2a", 0.4134, 0, 0.8079], ["O", "2a", 0.4235, 0, 0.2989], ["O", "2a", 0.5816, 0, 0.4526], ["O", "2a", 0.5979, 0, 0.9872], ["O", "2a", 0.7517, 0, 0.1263], ["O", "2a", 0.7557, 0, 0.6238], ["O", "2a", 0.9064, 0, 0.7604], ["O", "2a", 0.9242, 0, 0.3048], ["O", "4b", 0.0005, 0.2216, 0.608], ["O", "4b", 0.0052, 0.2798, 0.151], ["O", "4b", 0.1614, 0.2519, 0.7937], ["O", "4b", 0.1711, 0.2807, 0.279], ["O", "4b", 0.3358, 0.2706, 0.4615], ["O", "4b", 0.3471, 0.2528, 0.9654]], "relaxed_in": "r²SCAN", "starting_structure": "a calculated one from the Materials Project"}, "ground_state": {"method": "r²SCAN", "program": "our DFT code", "energy_above_hull_meV_per_atom": 21, "magnetic_order": "none"}, "notes_on_the_results": {"notes": ["Aligned by the mean electrostatic potential, HSE06's valence-band top lies 0.92 eV below r²SCAN's, and its conduction-band bottom 0.12 eV above r²SCAN's, whose gap is 5.40 eV with the supercell's settings. Unless it is said below, a deep level stays put while those edges move, so its depth changes by that edge's shift.", "The formation energies and levels are from single points in our DFT code with r²SCAN, at the same k-point, on the structures that VASP relaxed: the perfect cell's and the defect's at charges of +1, 0 and −1. The elements' energies are our DFT code's too, as the chemical potentials are. The structures, the spins, the orbitals that decide which states count and the relaxation that follows a capture are VASP's. So are r²SCAN's own gap and band edges above.", "At a charge of −1, it has 4 Al at 1.79 to 1.89 Å, where O had 4 Al at 1.81 to 1.96 Å. At a charge of 0, with one unpaired electron and 66% of the atoms' spin on one N, it has 4 Al at 1.85 to 2.07 Å, where O had 4 Al at 1.81 to 1.96 Å.", "At a charge of +1 it or the atoms near it can rearrange, but the best such structure that was found didn't come out stable: it has 1 O at 1.75 Å and 4 Al at 1.94 to 2.03 Å, where O had 4 Al at 1.81 to 1.96 Å.", "These energies put the crystal 21 meV per atom above its competing phases of other formulas, which is within the functional's error, so it is taken as level with them, which narrows the chemical potentials' range or fixes them.", "At a charge of 0 the defect can capture an electron from the conduction-band bottom, which frees 4.70 eV. The atoms then move, by 1.4 amu^½ Å in mass-weighted distance, and give 1.51 eV to phonons, so the emission peaks at 3.19 eV. Of that relaxation, 0.49 eV is the correction for the cell's size, mostly for the ions' polarisation beyond it. The motion and its forces are only those within the cell. By the forces that set off that motion, the phonons' mean energy is 80 meV. That makes the band 0.82 eV wide at half its height in the cold, and 0.86 eV at 300 K. The classical barrier to capture and the Huang–Rhys factor are too sensitive to the small forces that were left on the initial structure to be given. Any error in HSE06's gap passes into these energies. Stiff modes rule the phonons' mean energy, so a Huang–Rhys factor made from it would be a lower bound. In our tests in GaN, this method's emission peaks were 0.15 to 0.9 eV too low.", "N₂ and O₂ are taken as no richer than at 1000 K and 1 bar, and all else is at 0 K. With the Fermi level less than 1.85 eV below the conduction-band bottom its energy is below zero, so it would form until it had pushed the Fermi level back.", "Only the nearest neighbours are listed, so longer bonds may be left out. HSE06 often makes so wide a gap too narrow, by a few tenths of an eV or, in the widest, by over 2 eV, so levels may lie further from one edge or both than is given, and one just inside the true gap may be missed. The edges' error also passes into the formation energies of charged states, and of those with a shallow or localised carrier.", "With two or more holes, this defect may have a lower structure than the search found, since the atoms around it can then bond or move in more ways than were tried. So the values that this is likeliest to change aren't given, and the others are for the structures that were found."]}, "run_times": {"this_property": ["Our DFT code, r²SCAN single point, 5 runs: from 27 s (82 atoms, 1 k-point) to 72 s (82 atoms, 1 k-point, spin-polarised) on 4 vCPUs (Intel Xeon), summing to 3.7 min.", "Our DFT code, HSE06 single point (41 atoms, 16 k-points): 83 s on 16 vCPUs (AMD EPYC).", "Our DFT code, r²SCAN single point with band energies (41 atoms, 48 k-points, bands at 4 k-points): 14 s on 16 vCPUs (AMD EPYC).", "Our DFT code, r²SCAN DFPT Γ-point phonons, permittivity and Born charges with their ground state (41 atoms, 24 k-points, further k-points of its own for the field's response): 1.9 min on 16 vCPUs (AMD EPYC).", "pydefect, finite-size charge corrections, 12 runs: 1 to 3 s each on 4 vCPUs (AMD EPYC), summing to 25 s.", "Its runs, timed or not, include those on the perfect crystal, and any on an element, but not those behind its hull of competing phases."]}}